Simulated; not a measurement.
{"property": "core-level binding energies and their shifts (XPS)", "surface": "bare Cu(100)", "species": "H2O2 (hydrogen peroxide), after a reaction on the surface. It is split into 2 × OH (bonded to the surface's Cu). Within the adsorbate 1 O–O bond opened.", "structure_from": "r²SCAN+rVV10 in our DFT code relaxed it, after a search with a learned potential. That search was for the whole adsorbate and met this product on the way, so other products may lie lower, and the barrier to it wasn't calculated. In that functional it lies at -4.58 eV from the clean slab and the free adsorbate.", "series": ["Core levels of the products of the adsorption of oxidants on bare Cu(100), changing the oxidant"], "slab": "The slab was cut from the bulk crystal, with 4 atomic layers. The lowest 2 are held at the bulk's places. Here its cell has 64 Cu, 2 O and 2 H in all, on 1.01 nm², which makes 0.99 of the added species per nm².", "definition": "A binding energy is the energy that takes one electron out of that atom's core shell, with the other electrons relaxed and the nuclei held, as in the main line of an X-ray photoelectron spectrum (XPS). It counts from the Fermi level. For a shift from a gas, the clean face's work function is added. A shift is this line less the other, so that a positive one is a higher binding energy. Its initial-state part is the change in the depth of the shell's Kohn–Sham level without a hole, and its final-state part is the rest, which is negative where the hole is better screened. Satellites, multiplets and vibrations are left out.", "method": "Plane-wave PAW DFT in VASP 6.6.1, in r²SCAN, RPBE and PBEsol, all on that one structure, with a cutoff of 450 eV, real-space projectors, Gaussian smearing of 0.15 eV, a shifted 4×4 mesh, and the Coulomb kernel cut off across the vacuum. The PAW files are Cu, O and H. Each energy is the difference of two self-consistent total energies, with and without the hole (ΔSCF). The hole is spherical and has no spin, and the rest of the core is frozen. The runs have no spin. The electron goes to the Fermi level. Our own classical correction, for a charge and its mirror image with the calculated dipole, takes out the repulsion of the hole's periodic images. Charges are Bader's, from critic2, and count the hole's own. They're only a rough guide to a shift, since a hole makes its atom's basin swell, and the border between two atoms of one element moves easily. So a species' gain of Bader electrons overstates what the hole draws from the slab, most of all where its atom is bonded to the surface. A bond here is a distance within about 0.4 Å of the sum of two covalent radii.", "scale": "The calculation gives only differences, so each functional is made to match one measured line of each element, which no shift depends on: O 1s at 539.9 eV in H2O gas (as given by Ozaki et al., 2016); Cu 2p3/2 at 932.7 eV from the Fermi level in copper (as given by the X-Ray Data Booklet).", "known_errors": "Our lab check was on faces of metals, clean and with atoms or small molecules. r²SCAN missed 19 measured shifts of the substrate's own top atoms by 0.07 eV on average, or 20% of their mean size (RPBE by 0.06 eV and PBEsol by 0.06 eV), and by 0.1 at most, and had the right sign in 15 of the 15 of 0.2 eV or more. It missed 34 binding energies by 0.20 eV on average, or 0.05% (RPBE by 0.26 eV and PBEsol by 0.27 eV), and by 0.7 at most. In a change of those from one species or surface to another it missed by 0.29 eV, or 23% of the changes' mean size. That met our own marks. On the molecules by which we chose the PAW files, r²SCAN's shifts differed on average from those of all-electron PySCF, whose whole core relaxes, by 0.03 eV for O (2%; 8 molecules; 0.05 eV in the final-state part alone) and 0.09 eV for Cu (16%; 3 molecules; 0.10 eV in the final-state part alone). In tests on Al, Cu or Ru, a line moved by 0.02 eV on average and 0.07 at most with the holes twice as far apart, at the same coverage (6 holes, in PBEsol); by 0.01 eV on average and 0.02 at most with a finer k-mesh (6 holes, in PBEsol); by 0.04 eV on average and 0.14 at most with a cutoff of 600 eV and exact projectors (6 holes, in r²SCAN). At the top of a tall species the holes' distance moved one by 0.11 eV. No thicker slab of a metal was tested. No shift of a surface species from a free molecule was checked against measurements, and such a one also has the error of the face's vacuum level. The lines are for this coverage, and include the field of the species in the other cells. In three PBEsol tests outside metals, a quarter of the coverage moved a line by 0.14 to 0.37 eV, or 14 to 27% of the species' change to the vacuum level. A line also depends on its structure: bonds 0.02 Å shorter moved one molecule's Hf 4f by 0.22 eV.", "substrate": {"about": "Its own lines are of a hole in a supercell of 64 atoms of the bulk crystal, at the slab's calculated lattice. The scales' crystals have lattices of their own, so even a pure metal's line can differ a little from the one that sets its scale.", "binding_energy_eV": {"Cu 2p3/2": {"r²SCAN": 932.8, "RPBE": 932.81, "PBEsol": 932.81}}, "clean_face's_work_function_eV": {"r²SCAN": 4.59, "RPBE": 4.37, "PBEsol": 4.68}, "work_function_with_the_species_in_r²SCAN_eV": 3.86}, "lines": [{"line": "O 1s", "atom": "O1", "which_is": "O in OH, bonded to H, and to 4 Cu of the surface", "atoms_like_it_with_itself": 2, "bond_lengths_ang": {"H": [0.97], "surface Cu": [2.12, 2.15, 2.15, 2.15]}, "height_over_the_clean_face's_outermost_heavy_atom_ang": 1.2, "binding_energy_eV": {"r²SCAN": 531.41, "RPBE": 531.39, "PBEsol": 531.51}, "shifts": [{"from": "free H2O2's O bonded to H and O", "eV": {"r²SCAN": -4.88, "RPBE": -5.09, "PBEsol": -4.78}, "initial-state_part_in_r²SCAN_eV": -0.44, "final-state_part_in_r²SCAN_eV": -4.44}], "in_r²SCAN": {"bader_charge_without_and_with_the_hole_e": [-1.26, -0.88], "species'_gain_of_bader_electrons_with_the_hole": 0.48, "correction_for_the_hole's_images_already_included_eV": 0.0}}, {"line": "Cu 2p3/2", "atom": "Cu2", "which_is": "surface Cu bonded to 8 Cu, and to 2 O of the species", "atoms_like_it_with_itself": 1, "bond_lengths_ang": {"Cu": "2.50 to 2.56", "species O": [2.15, 2.15]}, "height_over_the_clean_face's_outermost_heavy_atom_ang": 0.0, "binding_energy_eV": {"r²SCAN": 932.3, "RPBE": 932.29, "PBEsol": 932.31}, "shifts": [{"from": "the substrate's own line", "eV": {"r²SCAN": -0.5, "RPBE": -0.52, "PBEsol": -0.5}, "initial-state_part_in_r²SCAN_eV": -0.8, "final-state_part_in_r²SCAN_eV": 0.3}], "in_r²SCAN": {"bader_charge_without_and_with_the_hole_e": [0.32, 0.82], "correction_for_the_hole's_images_already_included_eV": 0.0}}, {"line": "Cu 2p3/2", "atom": "Cu3", "which_is": "surface Cu bonded to 8 Cu, and to O of the species", "atoms_like_it_with_itself": 6, "bond_lengths_ang": {"Cu": "2.47 to 2.59", "species O": [2.15]}, "height_over_the_clean_face's_outermost_heavy_atom_ang": 0.0, "binding_energy_eV": {"r²SCAN": 932.37, "RPBE": 932.37, "PBEsol": 932.37}, "shifts": [{"from": "the substrate's own line", "eV": {"r²SCAN": -0.43, "RPBE": -0.44, "PBEsol": -0.44}, "initial-state_part_in_r²SCAN_eV": -0.69, "final-state_part_in_r²SCAN_eV": 0.26}], "in_r²SCAN": {"bader_charge_without_and_with_the_hole_e": [0.15, 0.62], "correction_for_the_hole's_images_already_included_eV": 0.0}}], "agreement_of_the_functionals": {"shifts_whose_sign_they_agree_on": 3, "shifts_whose_sign_they_disagree_on": 0, "their_mean_span": "0.11 eV, or 6% of the shifts' mean size"}, "clean_face's_top_atoms'_binding_energies_in_r²SCAN_eV": ["Cu bonded to 8 Cu, 0.0 Å deep: 932.43", "Cu bonded to 12 Cu, 1.7 Å deep: 932.76"], "structure": {"about": "In Å, with z along the outward normal. The atoms with lines are numbered, and the rest of the species and the slab's nearest atoms follow.", "cell_ang": [[10.07, 0.0, 0.0], [0.0, 10.07, 0.0], [0.0, 0.0, 18.0]], "atoms": ["O1 0.00 0.00 0.00", "Cu2 -1.29 -1.29 -1.12", "Cu3 -1.26 -3.86 -1.13", "O -2.59 -2.59 0.00", "H -2.61 -2.61 0.97", "H 0.02 0.02 0.97", "Cu -3.86 -3.86 -1.12", "Cu 1.27 1.27 -1.12", "Cu -3.85 -1.27 -1.13", "Cu -1.32 1.27 -1.13", "Cu 1.27 -1.32 -1.13", "Cu -0.05 -5.06 -2.91", "Cu -1.29 -6.33 -1.19", "Cu -2.54 -0.05 -2.90", "Cu -0.05 -2.54 -2.90", "Cu 1.24 -3.82 -1.19", "Cu -2.56 -5.05 -2.91", "Cu -2.54 -2.55 -2.95", "Cu -0.04 -0.04 -2.95", "Cu 1.22 -6.30 -1.18", "Cu -3.81 3.72 -1.18", "Cu -1.29 -3.81 -4.71", "Cu -3.82 1.24 -1.19", "Cu -1.29 -1.29 -4.71"]}, "run_times": ["the ground state of a slab in VASP, in PBEsol and then RPBE and then r²SCAN (68 atoms): 1,459 s on 16 vCPUs (AMD EPYC).", "a core hole of a slab in VASP, in PBEsol and then RPBE and then r²SCAN, 3 runs (68 atoms): 1,106 to 1,805 s each on 16 vCPUs (AMD EPYC, Intel Xeon)."]}